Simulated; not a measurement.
{"material": "amorphous SiO₂/largely crystalline HfO₂ with an oxide layer of 75% Al and 25% Gd", "family": "dipole layers between amorphous silica and largely crystalline hafnia", "design": {"dopant": "Al", "codopant": "Gd", "share": 25}, "added_cations_1e14_per_cm2": {"Al": 5.44, "Gd": 1.81}, "method": "Learned potentials made this structure. NEP89 quenched the two films, and PET-MAD relaxed them, and then, with every mass set to 25 u, melted the middle of the stack at 5000 K, held it at 3200 K for 4.5 ps, cooled it to 1400 K in 9 ps and then to 100 K, and relaxed it. r²SCAN in VASP at 420 eV (PAW, Γ point, dipole correction) then relaxed it for up to 12 steps, towards 0.12 eV/Å. Atoms tagged 0 stayed where the potentials put them, and those tagged 2 moved as one body. A threshold shift is the vacuum step of a blank, which is the same stack with a layer of HfO₂, less this stack's. The learned potential is poor for open 4f shells, so it melted Y in place of Gd, and only the DFT relaxation tells the two apart. There Gd is trivalent, with its 4f electrons held in the core, so their levels are left out of the gap. Our DFT code has no PAW file of Eu, Gd or Yb with 4f in the core, so VASP calculated these cells. The undoped ones are our DFT code's.", "check_against_measurements": "This method missed its check: for six elements, differences between mean shifts were 0.32 V off, where 0.25 was allowed and predicting no change gives 0.44. That supports a large change's direction, and not its size. The other quantities are unchecked. Measured with Al alone, in other stacks: +40 mV for each 10¹⁴/cm² (Suarez-Segovia et al., IEEE Electron Device Letters), and +0.12 V for 0.56 nm of its oxide (Zheng et al., IEEE Transactions on Electron Devices, 2022). Measured with Gd alone, in other stacks: about −0.35 V from a cap of unknown dose, though +0.11 V without the gate's silicon overlayer (Caraveo-Frescas et al., Applied Physics Letters, 2012).", "limits": "There is no silicon channel, gate metal or fixed charge, and the layer was put at the interface by hand. The potentials have no explicit long-range electrostatics. PET-MAD's energies favour large dipoles more than r²SCAN's do, so it probably exaggerates differences between layers. The slab's free faces can set its gap. The melt's height is fixed by an assumed volume for each oxide, which the added thickness mostly repeats.", "note": "This is one small glass. Its step scatters from glass to glass by 0.6 to 1.2 V, depending on the layer, so only the mean of many is a prediction. A state's shares are of its weight inside VASP's PAW spheres, and another division would give other shares.", "zero_of_the_shifts": "The blank only adds HfO₂ to HfO₂, which should shift nothing, yet its vacuum step lies 0.26 ± 0.05 V from that of the stack with no layer, for an unknown cause. So the zero of these shifts is unsure by about that much, and those from the blank were mostly more negative than the measured ones. This layer's mean shift is negative from the blank and positive from the stack with no layer, so the calculation doesn't show which way it moves a threshold.", "threshold_shift_of_all_cells_V": {"mean": -0.094, "standard_error": 0.076, "cells": 127, "mean_from_the_stack_with_no_layer": 0.171}, "r2SCAN": {"vacuum_step_hafnia_less_silica_eV": -3.389, "slab_gap_eV": 2.403, "highest_filled_state_shares": {"Si": 0.0, "O": 0.99, "Hf": 0.0, "Gd": 0.0, "Al": 0.0}, "lowest_empty_state_shares": {"Si": 0.0, "O": 0.15, "Hf": 0.85, "Gd": 0.0, "Al": 0.0}, "threshold_shift_V": 1.523, "largest_force_left_eV_per_angstrom": 0.093, "dopants": {"Al": {"effective_coordination_number": 4.01, "oxygen_bond_angstrom": 1.78, "share_of_its_oxygens_on_Si": 0.75, "share_of_its_oxygens_on_Hf": 0.25}, "Gd": {"effective_coordination_number": 5.87, "oxygen_bond_angstrom": 2.354, "share_of_its_oxygens_on_Si": 0.69, "share_of_its_oxygens_on_Hf": 0.31}}, "Si_O_Si_bridges": 38, "oxygens_on_one_Si": 20, "O_O_bonds": 0}, "structure_from_the_learned_potentials": {"cell_angstrom": [10.5, 10.5, 29.0], "elements": "Si O O O O Si O Si O O O O O O O O Si O O O O Si Si O Si Si Si Si O O O O O O O O O Si O O O Si Si O O O Si O Si Si Si Si O O Si O O O O O O O Si Si O O Si Si O Si O O O O O O O Hf O O O O O O Hf Hf Hf Hf Hf Hf Hf O O Hf Hf Hf Hf Hf Hf Hf Hf Hf Hf O O O O O Hf O O O Hf O O Hf O O O O O O O O O O O O O Hf O O Hf O O O O O Hf O O O O O O O O O O Gd O Al O O O Al O O Al Al Al Gd O Al", "tags": "00000110011001011111111110001000100000011011111001110100100101001111111022111212111212111222212111111221221221112122111222122212221122221112211211111111111111111111", "positions_angstrom": [[9.438, 1.567, 7.583], [3.667, 6.087, 7.742], [10.252, 8.343, 5.962], [7.912, 2.169, 7.736], [0.241, 3.894, 8.864], [0.45, 9.186, 11.917], [2.99, 4.114, 12.185], [0.986, 3.529, 7.491], [6.335, 0.138, 7.497], [6.805, 5.223, 11.4], [1.786, 10.443, 9.663], [3.45, 8.221, 9.266], [4.907, 9.695, 5.606], [1.499, 2.401, 10.729], [9.073, 8.654, 8.462], [2.439, 4.99, 15.52], [1.225, 5.994, 15.743], [4.171, 10.45, 11.125], [0.873, 5.04, 11.029], [6.547, 9.347, 14.829], [2.035, 8.902, 11.788], [6.371, 6.712, 11.062], [5.806, 0.271, 15.3], [0.002, 5.959, 14.692], [10.109, 4.885, 9.971], [6.342, 1.71, 7.853], [2.511, 9.424, 8.676], [1.383, 8.343, 6.166], [0.04, 9.072, 13.504], [2.467, 2.821, 7.613], [5.47, 8.047, 7.546], [5.261, 2.635, 7.036], [5.401, 4.132, 13.628], [9.355, 0.16, 6.802], [1.267, 4.969, 6.817], [10.402, 2.577, 6.727], [9.43, 6.233, 9.202], [3.481, 10.419, 6.017], [10.253, 1.352, 8.977], [10.115, 8.264, 10.891], [5.345, 6.589, 9.776], [2.72, 5.62, 6.496], [4.232, 3.332, 12.877], [9.07, 4.047, 10.836], [5.718, 1.644, 9.387], [5.833, 7.42, 12.392], [1.462, 3.696, 11.787], [7.583, 8.795, 6.217], [6.082, 9.27, 6.682], [5.296, 1.106, 10.858], [3.247, 9.85, 12.38], [9.04, 7.707, 9.779], [2.229, 6.995, 5.732], [0.092, 0.301, 11.535], [9.071, 9.065, 6.873], [2.196, 9.582, 5.447], [6.136, 1.267, 14.02], [1.453, 8.596, 7.772], [3.56, 4.339, 5.829], [7.604, 7.652, 10.482], [3.37, 10.364, 7.658], [8.256, 4.826, 13.88], [4.518, 7.212, 8.555], [3.714, 2.834, 6.516], [6.688, 0.499, 11.506], [7.9, 2.562, 12.823], [7.3, 1.068, 12.86], [8.865, 6.136, 14.614], [8.45, 0.099, 13.484], [0.766, 1.072, 10.207], [4.863, 2.378, 11.736], [3.457, 1.497, 5.586], [0.257, 9.867, 21.526], [3.761, 2.093, 21.734], [0.162, 3.402, 17.842], [7.808, 1.102, 18.789], [3.73, 8.598, 17.823], [7.26, 0.621, 23.115], [5.598, 3.666, 19.792], [7.256, 9.866, 21.528], [5.29, 7.101, 15.475], [1.911, 5.921, 19.652], [2.202, 0.535, 19.281], [5.508, 7.027, 23.546], [7.417, 4.75, 19.396], [3.759, 0.619, 23.114], [9.02, 2.183, 17.554], [3.827, 9.821, 19.431], [8.918, 7.585, 17.562], [2.008, 8.458, 22.011], [9.009, 3.211, 22.03], [9.007, 4.585, 23.5], [2.01, 1.771, 23.55], [7.116, 9.879, 19.368], [5.509, 8.457, 22.01], [0.366, 9.848, 19.402], [1.752, 2.13, 18.13], [5.673, 2.346, 17.953], [5.336, 7.335, 17.365], [3.609, 4.594, 19.431], [2.101, 7.303, 18.166], [7.258, 5.877, 23.125], [3.758, 5.878, 23.125], [3.797, 6.015, 17.989], [9.008, 7.026, 23.546], [5.507, 9.832, 23.478], [8.328, 7.425, 13.833], [2.006, 4.585, 23.499], [5.51, 3.209, 22.031], [6.524, 1.133, 16.487], [6.383, 6.118, 18.521], [1.679, 7.605, 15.832], [0.258, 5.877, 23.124], [0.748, 5.888, 17.349], [3.756, 4.617, 21.546], [0.259, 0.621, 23.114], [1.232, 0.116, 15.387], [3.689, 2.909, 18.361], [0.302, 8.392, 18.047], [0.257, 4.619, 21.544], [5.508, 4.586, 23.499], [7.259, 4.619, 21.544], [8.406, 6.238, 16.2], [0.259, 2.096, 21.735], [9.011, 9.83, 23.479], [2.007, 7.027, 23.544], [4.256, 0.196, 15.642], [3.759, 7.341, 21.729], [0.257, 7.34, 21.727], [9.009, 8.456, 22.011], [9.083, 6.072, 19.06], [9.077, 3.546, 19.91], [2.01, 3.21, 22.031], [9.009, 1.769, 23.552], [7.258, 7.34, 21.728], [7.26, 2.095, 21.736], [10.487, 0.858, 18.168], [7.408, 3.53, 17.71], [0.188, 4.805, 19.322], [5.511, 1.77, 23.553], [2.01, 9.832, 23.479], [2.046, 8.59, 19.878], [8.969, 9.004, 19.777], [3.754, 9.866, 21.526], [9.43, 8.862, 15.867], [5.071, 3.458, 16.338], [1.858, 3.426, 19.861], [7.149, 8.584, 17.748], [5.268, 0.6, 18.996], [6.885, 3.35, 14.976], [9.046, 2.147, 15.616], [0.648, 8.979, 15.217], [4.084, 9.04, 13.473], [2.393, 2.22, 16.262], [5.484, 8.661, 19.932], [5.387, 7.999, 13.941], [3.538, 2.559, 14.176], [2.473, 0.531, 13.183], [3.44, 3.569, 15.629], [8.376, 9.054, 14.398], [7.974, 4.235, 12.142], [10.39, 1.366, 13.87], [0.623, 3.141, 13.052], [2.819, 0.934, 14.905]]}, "structure_after_r2SCAN": {"cell_angstrom": [10.5, 10.5, 29.0], "elements": "Si O O O O Si O Si O O O O O O O O Si O O O O Si Si O Si Si Si Si O O O O O O O O O Si O O O Si Si O O O Si O Si Si Si Si O O Si O O O O O O O Si Si O O Si Si O Si O O O O O O O Hf O O O O O O Hf Hf Hf Hf Hf Hf Hf O O Hf Hf Hf Hf Hf Hf Hf Hf Hf Hf O O O O O Hf O O O Hf O O Hf O O O O O O O O O O O O O Hf O O Hf O O O O O Hf O O O O O O O O O O Gd O Al O O O Al O O Al Al Al Gd O Al", "tags": "00000110011001011111111110001000100000011011111001110100100101001111111022111212111212111222212111111221221221112122111222122212221122221112211211111111111111111111", "positions_angstrom": [[9.438, 1.567, 7.583], [3.667, 6.087, 7.742], [10.252, 8.343, 5.962], [7.912, 2.169, 7.736], [0.241, 3.894, 8.864], [0.432, 9.227, 11.865], [3.022, 4.197, 12.044], [0.986, 3.529, 7.491], [6.335, 0.138, 7.497], [6.826, 5.272, 11.357], [1.794, 10.453, 9.666], [3.45, 8.221, 9.266], [4.907, 9.695, 5.606], [1.508, 2.435, 10.711], [9.073, 8.654, 8.462], [2.437, 5.125, 15.289], [1.214, 6.105, 15.54], [4.132, 10.524, 11.085], [0.895, 5.12, 10.968], [6.546, 9.47, 14.706], [2.02, 8.93, 11.783], [6.37, 6.75, 11.015], [5.813, 0.394, 15.189], [-0.017, 6.11, 14.512], [10.128, 4.913, 9.933], [6.342, 1.71, 7.853], [2.511, 9.424, 8.676], [1.383, 8.343, 6.166], [-0.0, 9.155, 13.455], [2.467, 2.821, 7.613], [5.47, 8.047, 7.546], [5.261, 2.635, 7.036], [5.365, 4.268, 13.524], [9.355, 0.16, 6.802], [1.267, 4.969, 6.817], [10.402, 2.577, 6.727], [9.43, 6.233, 9.202], [3.481, 10.419, 6.017], [10.253, 1.352, 8.977], [10.11, 8.268, 10.877], [5.345, 6.579, 9.759], [2.72, 5.62, 6.496], [4.253, 3.424, 12.743], [9.117, 4.052, 10.806], [5.695, 1.674, 9.355], [5.786, 7.488, 12.309], [1.486, 3.776, 11.706], [7.583, 8.795, 6.217], [6.082, 9.27, 6.682], [5.281, 1.142, 10.804], [3.21, 9.926, 12.325], [9.039, 7.712, 9.759], [2.229, 6.995, 5.732], [0.081, 0.336, 11.49], [9.071, 9.065, 6.873], [2.196, 9.582, 5.447], [6.127, 1.381, 13.911], [1.453, 8.596, 7.772], [3.56, 4.339, 5.829], [7.6, 7.69, 10.456], [3.37, 10.364, 7.658], [8.276, 4.929, 13.763], [4.518, 7.212, 8.555], [3.714, 2.834, 6.516], [6.677, 0.534, 11.443], [7.894, 2.65, 12.733], [7.298, 1.162, 12.763], [8.847, 6.268, 14.46], [8.454, 0.214, 13.388], [0.786, 1.103, 10.175], [4.905, 2.448, 11.653], [3.457, 1.497, 5.586], [0.175, 10.088, 21.247], [3.679, 2.314, 21.455], [0.091, 3.546, 17.611], [7.702, 1.335, 18.666], [3.641, 8.758, 17.59], [7.178, 0.842, 22.836], [5.525, 3.875, 19.54], [7.174, 10.087, 21.248], [5.28, 7.233, 15.351], [1.856, 6.08, 19.43], [2.11, 0.675, 19.004], [5.426, 7.248, 23.266], [7.375, 4.929, 19.13], [3.677, 0.84, 22.834], [8.938, 2.35, 17.394], [3.736, 10.001, 19.158], [8.806, 7.764, 17.392], [1.926, 8.679, 21.731], [8.927, 3.432, 21.751], [8.925, 4.806, 23.22], [1.928, 1.992, 23.271], [7.018, 10.091, 19.114], [5.426, 8.678, 21.731], [0.293, 9.989, 19.139], [1.662, 2.28, 17.894], [5.602, 2.509, 17.766], [5.286, 7.537, 17.203], [3.525, 4.746, 19.177], [2.055, 7.45, 17.945], [7.176, 6.098, 22.846], [3.676, 6.099, 22.845], [3.781, 6.193, 17.814], [8.926, 7.247, 23.266], [5.425, 10.053, 23.198], [8.287, 7.545, 13.68], [1.924, 4.806, 23.22], [5.427, 3.43, 21.752], [6.532, 1.27, 16.374], [6.417, 6.353, 18.295], [1.663, 7.716, 15.696], [0.176, 6.098, 22.844], [0.763, 5.97, 17.149], [3.674, 4.838, 21.266], [0.177, 0.842, 22.834], [1.265, 0.187, 15.367], [3.597, 3.032, 18.176], [0.237, 8.49, 17.853], [0.175, 4.84, 21.264], [5.426, 4.806, 23.22], [7.177, 4.84, 21.265], [8.398, 6.386, 16.048], [0.176, 2.317, 21.456], [8.929, 10.051, 23.199], [1.925, 7.248, 23.264], [4.267, 0.354, 15.586], [3.676, 7.562, 21.449], [0.175, 7.561, 21.448], [8.926, 8.677, 21.731], [9.046, 6.227, 18.839], [9.013, 3.725, 19.655], [1.928, 3.43, 21.751], [8.927, 1.99, 23.273], [7.176, 7.561, 21.448], [7.178, 2.316, 21.457], [10.382, 1.022, 17.985], [7.338, 3.712, 17.477], [0.141, 4.976, 19.049], [5.429, 1.991, 23.273], [1.927, 10.053, 23.199], [1.984, 8.763, 19.636], [8.88, 9.184, 19.516], [3.672, 10.087, 21.246], [9.386, 8.979, 15.75], [4.999, 3.584, 16.192], [1.765, 3.591, 19.614], [7.06, 8.816, 17.512], [5.186, 0.768, 18.782], [6.88, 3.493, 14.86], [9.024, 2.265, 15.482], [0.623, 9.093, 15.138], [4.091, 9.188, 13.434], [2.322, 2.383, 16.052], [5.394, 8.844, 19.671], [5.392, 8.129, 13.829], [3.561, 2.616, 14.021], [2.398, 0.6, 13.114], [3.412, 3.695, 15.406], [8.384, 9.168, 14.246], [8.006, 4.298, 12.059], [10.431, 1.472, 13.769], [0.664, 3.286, 13.008], [2.82, 1.027, 14.805]]}, "run_times": ["melt and quench of 2 cells with the learned potential PET-MAD, 64 runs (164 atoms): 2,095 to 5,584 s each on 4 vCPUs (AMD EPYC, Intel Xeon).", "r²SCAN relaxation in VASP, 128 runs (164 atoms): 663 to 18,390 s each on 16 vCPUs (AMD EPYC, Intel Xeon).", "HSE06 single point in VASP, 4 runs (164 atoms): 1,049 to 1,639 s each on 16 vCPUs (AMD EPYC, Intel Xeon)."]}